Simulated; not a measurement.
{"formula": "PtSi3P2", "space_group": "P1", "property": "point defect", "of": {"defect": "C on P's site", "site": ["P", "1a", 0.9427, 0.5554, 0.6046]}, "method": {"name": "r²SCAN supercell at one k-point, searched from several starting structures in PBEsol, corrected for its size, and set against HSE06's band edges", "program": "VASP 6.6.1, with our DFT code for the band edges and the permittivity, and pydefect 0.10.1 for the correction", "known_error": "Twenty-four acceptors' levels were 0.26 eV from measured ones on average, and mostly too deep; formation energies were 0.5 eV off for Schottky and Frenkel pairs, nearly all in halides, and a like calculation of neutral oxygen vacancies was 0.8 eV off."}, "notes": ["This method can miss carriers that trap themselves on low-spin Co in its oxides, so it may miss one on Pt here, and a shallow level may in truth be deep.", "Only the nearest neighbours are listed, so longer bonds may be left out."], "caution": "Some of these results are doubtful; see the notes after them.", "structure": {"cell": {"a": 4.868, "b": 5.502, "c": 8.104, "alpha": 91.51, "beta": 93.48, "gamma": 108.03}, "sites": [["Pt", "1a", 0, 0, 0], ["Pt", "1a", 0.1471, 0.283, 0.442], ["Si", "1a", 0.2045, 0.7375, 0.8379], ["Si", "1a", 0.3245, 0.0389, 0.2457], ["Si", "1a", 0.5012, 0.3092, 0.6743], ["Si", "1a", 0.7083, 0.6155, 0.1107], ["Si", "1a", 0.8134, 0.2471, 0.1961], ["Si", "1a", 0.8156, 0.8932, 0.5152], ["P", "1a", 0.339, 0.403, 0.9203], ["P", "1a", 0.4431, 0.682, 0.3273], ["P", "1a", 0.6423, 0.9778, 0.7593], ["P", "1a", 0.9427, 0.5554, 0.6046]], "relaxed_in": "r²SCAN", "starting_structure": "a calculated one from the Materials Project"}, "values": {"host_band_gap_eV": 1.02, "stable_charges": [0, -1], "transition_levels": [{"charges": "0/-1", "above_valence_band_eV": 0.01, "below_conduction_band_eV": 1.0, "kind": "shallow acceptor"}], "formation_energy_with_fermi_level_at_valence_band_top_eV": {"0": 2.26, "-1": 2.27}, "formation_energy_with_fermi_level_in_mid_gap_eV": 1.77, "growth_for_these_energies": {"favours_the_defect": "most", "chemical_potentials_from_elements_at_0_K_eV": {"C": -0.48, "P": -0.56}, "in_equilibrium_with": ["solid SiC from the Materials Project", "solid PtSi from the Materials Project"]}}, "ground_state": {"method": "r²SCAN", "program": "our DFT code", "energy_above_hull_meV_per_atom": 0, "magnetic_order": "none"}, "notes_on_the_results": {"notes": ["Charges from +1 to −1 were calculated, in a supercell of 48 atoms whose images lie 9.7 Å apart. There, at one mean-value k-point, away from Γ, VASP relaxed twelve defect structures with PBEsol, and then, with r²SCAN, the best at each charge that the defect held. A relaxation stops, often at its first step in the second functional, once it is predicted to gain under 4 meV more in the first or 8 meV in the second, and that gain is counted. One that runs out of steps may have up to 50 meV left. The size correction (after Kumagai and Oba) uses a static permittivity of 17.3 to 18.7 by axis. Of three sites it is on the one that is lowest at a charge of −1, by 0.20 and 0.71 eV in PBEsol. Its other charges were started only there, and on another site its levels may differ. Of the four sites that P has, only three were calculated.", "Aligned by the mean electrostatic potential, HSE06's valence-band top lies 0.24 eV below r²SCAN's, and its conduction-band bottom 0.07 eV above r²SCAN's, whose gap is 0.72 eV with the supercell's settings. These values leave out spin–orbit coupling, which narrows the ground state's gap by 0.02 eV. Unless it is said below, a deep level stays put while those edges move, so its depth changes by that edge's shift.", "The level (0/−1) is shallow: no deeper state of its hole was found by a search that began in PBEsol, and a hydrogen-like model with a calculated band mass of 0.35 free-electron masses binds it by roughly 0.014 eV.", "At a charge of −1, it has 3 Si at 1.90 Å and 1 Pt at 2.56 Å, where P had 3 Si at 2.24 to 2.27 Å and 1 Pt at 2.44 Å.", "With the Fermi level at the valence-band top, the formation energy is 3.83 eV at a charge of +1. By these runs that charge is never stable, and in a larger cell the defect may not keep it.", "The remaining notes are on the crystal's structure and ground state.", "At its size, the gap in r²SCAN is typically 20 to 40% too narrow, by our tests, and can be under half the real one."]}, "run_times": {"this_property": ["Our DFT code, r²SCAN single point (12 atoms, 48 k-points): 16 s on 4 vCPUs (AMD EPYC).", "Our DFT code, HSE06 single point with band energies (12 atoms, 80 k-points, bands at 7 k-points): 3.8 min on 16 vCPUs (AMD EPYC).", "Our DFT code, r²SCAN single point with band energies (12 atoms, 96 k-points, bands at 4 k-points): 19 s on 4 vCPUs (AMD EPYC).", "Our DFT code, r²SCAN DFPT Γ-point phonons, permittivity and Born charges with their ground state (12 atoms, 120 k-points, further k-points of its own for the field's response): 2.0 min on 16 vCPUs (AMD EPYC).", "pydefect, finite-size charge corrections, 11 runs: 2 to 3 s each on 4 vCPUs (AMD EPYC), summing to 24 s.", "Its runs, timed or not, include those on the perfect crystal, and any on an element, but not those behind its hull of competing phases."]}}